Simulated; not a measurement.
{"material": "5 layers of WS₂, stacked as AbA BcB AbA BaB AbA", "series": ["5 layers of WS₂: the stacking changes"], "method": "Plane-wave PAW DFT in VASP, with static nuclei and a dipole correction, for a free-standing stack. It's relaxed in r²SCAN+rVV10 at 380 eV and 12×12 k-points, and again in each of rev-vdW-DF2, optB86b-vdW and LDA, on that method's own lattice. The lattice is the lone layer's. HSE06-D3(BJ) gives single points on the r²SCAN+rVV10 structures, at 350 eV and 6×6 k-points. Levels are generalised Kohn–Sham ones, on the mesh and the lines of symmetry, or for HSE06 on its mesh and at the main method's edges and valleys. Spin–orbit coupling is left out unless it's named, and starts with spin were tried in r²SCAN+rVV10. Each layer's type of structure is assumed, and it may never have been made in that form. The stacking is chosen, and keeps its threefold symmetry. It needn't be the lowest. The FFT grids are set by hand, so that compared runs share them, and VASP warns wherever one is under its accurate size.", "definitions": "A stacking's letters are its planes' sites from the bottom, with capitals for the anions and a space between layers. Two layers are parallel if the sites run the same way from the first plane of each to its second. The binding energy is against the layers alone on the same lattice, per area of one interface, and a spacing is between the facing planes of atoms. The potential's step is the electrostatic potential in the vacuum above less that below, and so is positive where the dipole points up. An electron's vacuum level is that much higher below than above. The polarisation is the dipole per area, which is ε₀ times the step. The moved electrons are those that cross the middle of a gap as the layers are put together.", "known_errors": ["Against measurements, r²SCAN+rVV10's mean absolute error, as a share of their mean, is 16% for the steps of BN's and four dichalcogenides' parallel stacks of 2 to 6 layers (chiefly Wang et al., arXiv:2108.07659, and Cao et al., arXiv:2407.20303; 14 values, mostly too low; 18% in changes between like cases, with 13 of 16 the right way; mark met); 0.3% for hexagonal layers' lattice constants, against their bulk crystals' (11 values, mostly too high; 2.2% in changes between like cases, with 53 of 53 the right way; mark met); 1.6% for the distances between layers' middles, against their bulk crystals' (13 values, mostly too high; 3.4% in changes between like cases, with 67 of 67 the right way; mark met). The marks are our own, and were set beforehand.", "r²SCAN+rVV10's steps are 10% off measured ones in bilayers and 20% in thicker stacks, for BN and dichalcogenides. It puts MoS₂'s above those of WS₂, MoSe₂ and WSe₂, where the one study of all four puts it lowest.", "The LDA has no long-range dispersion. Its binding energies in an early sample of bilayers differ from r²SCAN+rVV10's by 34% (144 cases, mostly below, and 50% at worst).", "Band edges and gaps weren't checked against measurements. These methods' gaps, HSE06's included, are usually under a free layer's quasiparticle gap."], "layers": [{"layer": "WS₂", "structure": "trigonal prismatic (H)", "r²SCAN+rVV10": {"own_lattice_constant_A": 3.173, "strain_percent": 0.0, "size_of_its_own_step_V": 0.0}}], "each_layer_against_the_one_below": ["parallel", "parallel", "antiparallel", "antiparallel"], "lattice_constant_A": {"r²SCAN+rVV10": 3.173, "rev-vdW-DF2": 3.17, "optB86b-vdW": 3.168, "LDA": 3.131}, "binding_energy_meV_per_A2": {"r²SCAN+rVV10": 22.52, "LDA": 12.38}, "spacings_from_the_bottom_A": {"r²SCAN+rVV10": [3.127, 3.118, 3.126, 3.135], "rev-vdW-DF2": [3.051, 3.05, 3.056, 3.056], "optB86b-vdW": [3.067, 3.066, 3.075, 3.076], "LDA": [2.936, 2.941, 2.953, 2.949]}, "potential's_step_mV": {"r²SCAN+rVV10": 1.1, "rev-vdW-DF2": 0.1, "optB86b-vdW": 0.1, "LDA": -0.9, "HSE06-D3(BJ)": 1.0}, "methods_agree_on_its_sign": "too small to tell", "polarisation_pC_per_m": {"r²SCAN+rVV10": 0.01, "rev-vdW-DF2": 0.001, "optB86b-vdW": 0.001, "LDA": -0.008, "HSE06-D3(BJ)": 0.009}, "rise_of_the_mean_potential_at_the_atoms_from_each_layer_to_the_next_mV": {"r²SCAN+rVV10": [-46.4, 54.6, -0.6, -6.9], "rev-vdW-DF2": [-51.5, 59.9, -0.3, -8.1], "rev-vdW-DF2 with spin–orbit coupling": [-50.7, 59.0, -0.3, -8.1], "optB86b-vdW": [-48.9, 56.2, -0.3, -7.1], "LDA": [-65.7, 76.6, -0.3, -11.8], "HSE06": [-41.5, 48.9, -0.4, -6.2]}, "electrons_moved_up_across_each_gap_1e12_per_cm2": {"r²SCAN+rVV10": [1.67, -1.7, 0.04, 0.07]}, "gap_eV": {"r²SCAN+rVV10": 1.232, "rev-vdW-DF2": 1.056, "rev-vdW-DF2 with spin–orbit coupling": 0.977, "optB86b-vdW": 1.09, "LDA": 0.926, "HSE06": 1.689}, "valence_and_conduction_edges_against_the_vacuum_above_eV": {"r²SCAN+rVV10": [-5.307, -4.075], "rev-vdW-DF2": [-5.343, -4.287], "rev-vdW-DF2 with spin–orbit coupling": [-5.337, -4.361], "optB86b-vdW": [-5.314, -4.225], "LDA": [-5.256, -4.33], "HSE06": [-5.513, -3.824]}, "their_places": {"r²SCAN+rVV10": ["Γ, with 9%, 36%, 35%, 17% and 3% on the layers from the bottom", "0.53 of the way from Γ to K, with 4%, 12%, 33%, 37% and 15% on the layers from the bottom"], "rev-vdW-DF2 with spin–orbit coupling": ["Γ, with 9%, 38%, 34%, 16% and 3% on the layers from the bottom", "0.53 of the way from Γ to K, with 11%, 22%, 41%, 16% and 10% on the layers from the bottom"], "HSE06": ["Γ, with 8%, 35%, 35%, 18% and 3% on the layers from the bottom", "0.53 of the way from Γ to K, with 4%, 12%, 33%, 36% and 14% on the layers from the bottom"]}, "r²SCAN+rVV10_structure": {"cell_A": [[2.7482, -1.5867, 0.0], [2.7482, 1.5867, 0.0], [0.0, 0.0, 43.0]], "fractional_positions": {"S": "0.0000 0.0000 0.1727; 0.0000 0.0000 0.2455; 0.3333 0.3333 0.3182; 0.3333 0.3333 0.3910; 0.0000 0.0000 0.4635; 0.0000 0.0000 0.5363; 0.3333 0.3333 0.6090; 0.3333 0.3333 0.6818; 0.0000 0.0000 0.7547; 0.0000 0.0000 0.8275", "W": "0.3333 0.3333 0.2091; 0.6667 0.6667 0.3546; 0.3333 0.3333 0.4999; 0.0000 0.0000 0.6454; 0.3333 0.3333 0.7911"}}, "run_times": ["r²SCAN+rVV10 relaxation in VASP, 3 runs (3 atoms): 62 to 98 s each on 8 vCPUs (AMD EPYC).", "r²SCAN+rVV10 relaxation in VASP (15 atoms): 882 s on 16 vCPUs (AMD EPYC).", "r²SCAN+rVV10 single point and bands in VASP (15 atoms): 554 s on 32 vCPUs (AMD EPYC).", "rev-vdW-DF2 relaxation in VASP, 3 runs (3 to 15 atoms): 80 to 404 s each on 8 vCPUs (AMD EPYC, Intel Xeon).", "rev-vdW-DF2 single point and bands in VASP (15 atoms): 338 s on 16 vCPUs (AMD EPYC).", "rev-vdW-DF2 single point and bands with spin–orbit coupling in VASP (15 atoms): 876 s on 32 vCPUs (Intel Xeon).", "optB86b-vdW relaxation in VASP, 3 runs (3 to 15 atoms): 68 to 909 s each on 8 vCPUs (AMD EPYC, Intel Xeon).", "optB86b-vdW single point and bands in VASP (15 atoms): 318 s on 16 vCPUs (AMD EPYC).", "LDA relaxation in VASP, 3 runs (3 to 15 atoms): 35 to 724 s each on 8 vCPUs (AMD EPYC).", "LDA single point and bands in VASP (15 atoms): 227 s on 16 vCPUs (AMD EPYC).", "r²SCAN+rVV10 single points with spin in VASP (15 atoms): 1,012 s on 16 vCPUs (AMD EPYC).", "r²SCAN+rVV10 single points of the layers, together and alone, in VASP (15 atoms): 586 s on 16 vCPUs (Intel Xeon).", "HSE06-D3(BJ) single point in VASP (15 atoms): 1,452 s on 32 vCPUs (Intel Xeon)."]}